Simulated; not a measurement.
{"material": "amorphous SiO₂/largely crystalline HfO₂ with an oxide layer of 50% Lu and 50% Sr", "family": "dipole layers between amorphous silica and largely crystalline hafnia", "design": {"dopant": "Sr", "codopant": "Lu", "share": 50}, "added_cations_1e14_per_cm2": {"Lu": 3.63, "Sr": 3.63}, "method": "Learned potentials made this structure. NEP89 quenched the two films, and PET-MAD relaxed them, and then, with every mass set to 25 u, melted the middle of the stack at 5000 K, held it at 3200 K for 4.5 ps, cooled it to 1400 K in 9 ps and then to 100 K, and relaxed it. r²SCAN at 500 eV (PAW, Γ point, dipole correction) then relaxed it for up to 12 steps, towards 0.12 eV/Å. Atoms tagged 0 stayed where the potentials put them, and those tagged 2 moved as one body. The undoped stacks' and crystalline oxides' values were calculated beforehand in the DFT code, with the same PAW files. A threshold shift is the vacuum step of a blank, which is the same stack with a layer of HfO₂, less this stack's.", "check_against_measurements": "This method missed its check: for six elements, differences between mean shifts were 0.32 V off, where 0.25 was allowed and predicting no change gives 0.44. That supports a large change's direction, and not its size. The other quantities are unchecked. No measured shift was compared for Lu. Measured with Sr alone, in other stacks: the most negative of five caps of unknown dose (Kirsch et al., Applied Physics Letters, 2008), whose shifts were 0.25 to 0.6 V in size (Sivasubramani et al., VLSI Symposium 2007).", "limits": "There is no silicon channel, gate metal or fixed charge, and the layer was put at the interface by hand. The potentials have no explicit long-range electrostatics. PET-MAD's energies favour large dipoles more than r²SCAN's do, so it probably exaggerates differences between layers. The slab's free faces can set its gap. The melt's height is fixed by an assumed volume for each oxide, which the added thickness mostly repeats.", "note": "This is one small glass. Its step scatters from glass to glass by 0.6 to 1.2 V, depending on the layer, so only the mean of many is a prediction. A state's shares are as the DFT code divides it among the atoms, and another division would give other shares.", "zero_of_the_shifts": "The blank only adds HfO₂ to HfO₂, which should shift nothing, yet its vacuum step lies 0.26 ± 0.05 V from that of the stack with no layer, for an unknown cause. So the zero of these shifts is unsure by about that much, and those from the blank were mostly more negative than the measured ones.", "threshold_shift_of_all_cells_V": {"mean": -0.801, "standard_error": 0.08, "cells": 128, "mean_from_the_stack_with_no_layer": -0.537}, "r2SCAN": {"vacuum_step_hafnia_less_silica_eV": -0.994, "slab_gap_eV": 4.129, "highest_filled_state_shares": {"O": 0.96, "Si": 0.0, "Hf": 0.04, "Lu": 0.0, "Sr": 0.0}, "lowest_empty_state_shares": {"O": 0.41, "Si": 0.0, "Hf": 0.58, "Lu": 0.0, "Sr": 0.0}, "threshold_shift_V": -0.65, "largest_force_left_eV_per_angstrom": 0.103, "dopants": {"Lu": {"effective_coordination_number": 4.88, "oxygen_bond_angstrom": 2.18, "share_of_its_oxygens_on_Si": 0.47, "share_of_its_oxygens_on_Hf": 0.53}, "Sr": {"effective_coordination_number": 4.94, "oxygen_bond_angstrom": 2.538, "share_of_its_oxygens_on_Si": 0.44, "share_of_its_oxygens_on_Hf": 0.67}}, "Si_O_Si_bridges": 43, "oxygens_on_one_Si": 10, "O_O_bonds": 0}, "structure_from_the_learned_potentials": {"cell_angstrom": [10.5, 10.5, 29.0], "elements": "O Si Si O O Si Si O O Si O O Si O O O O O Si O O O O O O O O O Si O O Si O O O Si Si O O O Si O O O Si O O Si O O Si Si Si O Si O O O O Si O O Si Si Si O Si Si O O O O O O Hf O Hf Hf O O O O Hf Hf O Hf O O O O O O Hf Hf O O Hf Hf O O Hf O O Hf Hf O O O O Hf Hf O O Hf O O Hf O O O O O Hf O O Hf O Hf O Hf O O O O Hf O O O Hf O O O O Hf Lu O Sr O O Lu Sr O Lu O O Sr O Lu Sr O O O", "tags": "011101000001011010001111010101010000000011110111101000111001010111011001112211222121221112221211221122122221111211211122121212111222221211221121111111111111111111", "positions_angstrom": [[0.079, 10.281, 7.6], [5.382, 1.935, 13.892], [6.819, 5.751, 10.645], [1.029, 3.459, 9.741], [1.404, 2.57, 7.396], [7.034, 3.348, 9.032], [5.028, 10.358, 6.964], [2.867, 2.865, 5.286], [10.083, 4.404, 7.619], [9.795, 4.608, 6.008], [2.537, 8.238, 8.368], [6.153, 2.211, 9.876], [1.362, 2.436, 5.774], [9.043, 8.111, 11.596], [4.56, 0.38, 10.936], [9.0, 10.304, 5.44], [7.329, 7.089, 9.86], [5.268, 10.115, 8.543], [1.043, 3.939, 8.196], [8.203, 4.44, 5.657], [8.785, 9.146, 9.172], [7.921, 5.243, 11.65], [1.509, 1.588, 11.388], [0.915, 8.426, 10.455], [4.459, 1.349, 6.66], [9.946, 0.352, 12.494], [0.972, 0.906, 5.384], [4.397, 8.301, 10.406], [0.024, 10.211, 5.962], [2.044, 4.181, 11.972], [4.045, 9.175, 6.431], [4.899, 1.993, 10.84], [6.815, 3.069, 7.44], [0.403, 8.743, 5.441], [2.076, 5.134, 7.801], [9.358, 0.05, 8.652], [3.682, 5.298, 8.023], [0.218, 3.483, 5.247], [10.279, 6.094, 5.558], [7.656, 1.917, 5.321], [4.133, 6.745, 10.788], [0.364, 6.247, 12.262], [5.02, 2.539, 12.372], [3.573, 2.76, 10.27], [0.621, 7.326, 6.181], [3.782, 5.712, 9.606], [5.472, 6.164, 11.532], [5.263, 9.652, 10.096], [6.744, 9.442, 10.742], [2.228, 7.192, 5.97], [0.153, 7.886, 11.827], [4.264, 2.882, 6.132], [7.805, 0.562, 6.186], [8.265, 0.832, 7.731], [10.315, 1.395, 11.364], [6.298, 4.758, 9.47], [8.529, 3.463, 9.504], [6.435, 10.212, 6.182], [4.238, 3.925, 7.389], [1.864, 5.678, 12.643], [4.31, 6.599, 7.269], [0.729, 6.051, 9.765], [3.308, 7.849, 6.979], [2.109, 3.012, 10.87], [1.134, 7.464, 9.089], [9.879, 0.948, 9.88], [7.058, 3.302, 5.869], [8.002, 8.457, 10.388], [3.004, 6.66, 11.951], [5.545, 3.432, 5.252], [0.199, 7.421, 7.766], [3.604, 9.859, 17.005], [7.84, 7.228, 20.071], [5.916, 5.611, 15.761], [4.219, 3.804, 22.227], [0.337, 3.807, 23.701], [7.087, 9.14, 19.974], [4.0, 1.095, 16.268], [5.634, 5.559, 21.744], [3.104, 5.554, 21.939], [2.779, 0.303, 23.75], [6.047, 0.761, 16.516], [6.882, 2.053, 23.327], [5.501, 1.958, 19.631], [8.356, 5.555, 21.939], [6.883, 9.053, 23.327], [7.446, 8.134, 16.507], [8.497, 9.241, 18.495], [4.141, 3.697, 20.093], [8.028, 7.303, 23.751], [5.588, 3.807, 23.699], [5.632, 2.057, 21.742], [7.675, 10.25, 16.802], [1.634, 9.052, 23.329], [2.079, 9.989, 19.319], [1.209, 0.322, 14.972], [1.633, 5.553, 23.33], [4.22, 7.304, 22.228], [0.306, 2.127, 18.53], [9.157, 3.927, 20.125], [1.633, 2.053, 23.327], [0.337, 0.307, 23.7], [5.822, 8.715, 18.571], [9.47, 3.804, 22.227], [9.469, 7.306, 22.227], [0.337, 7.309, 23.703], [0.382, 2.058, 21.744], [9.578, 0.337, 20.2], [8.614, 1.516, 17.385], [7.588, 5.231, 19.745], [9.138, 7.378, 17.643], [3.106, 9.053, 21.939], [4.466, 0.615, 14.176], [3.776, 5.655, 19.214], [8.029, 0.303, 23.75], [0.086, 9.871, 17.21], [0.237, 9.501, 19.223], [2.274, 4.717, 18.309], [2.778, 7.301, 23.752], [3.105, 2.056, 21.938], [10.291, 7.148, 16.08], [8.355, 9.055, 21.939], [0.313, 1.372, 16.553], [2.779, 3.803, 23.753], [8.214, 5.621, 17.865], [9.469, 0.305, 22.226], [4.771, 2.947, 15.019], [8.869, 2.041, 19.331], [7.118, 0.69, 19.632], [4.218, 0.305, 22.226], [5.587, 0.308, 23.7], [0.384, 5.559, 21.745], [8.355, 2.055, 21.937], [5.586, 7.307, 23.703], [3.768, 9.08, 18.83], [0.384, 9.057, 21.743], [4.48, 0.217, 20.054], [2.195, 2.146, 16.724], [6.884, 5.553, 23.329], [5.634, 9.057, 21.744], [0.036, 7.561, 19.054], [5.762, 5.579, 18.758], [8.029, 3.803, 23.752], [5.912, 6.887, 17.193], [9.717, 4.642, 10.747], [6.981, 2.032, 14.009], [6.816, 3.356, 16.528], [3.777, 7.402, 20.153], [8.819, 10.439, 15.163], [9.033, 1.735, 13.87], [1.006, 4.932, 16.152], [2.249, 5.523, 14.168], [2.362, 2.694, 18.817], [4.394, 2.177, 17.984], [10.048, 2.832, 15.376], [4.706, 5.104, 13.881], [9.783, 2.821, 11.943], [10.498, 9.086, 15.073], [2.428, 10.362, 12.949], [0.796, 8.569, 13.123], [3.946, 7.062, 17.626], [7.013, 3.223, 19.077]]}, "structure_after_r2SCAN": {"cell_angstrom": [10.5, 10.5, 29.0], "elements": "O Si Si O O Si Si O O Si O O Si O O O O O Si O O O O O O O O O Si O O Si O O O Si Si O O O Si O O O Si O O Si O O Si Si Si O Si O O O O Si O O Si Si Si O Si Si O O O O O O Hf O Hf Hf O O O O Hf Hf O Hf O O O O O O Hf Hf O O Hf Hf O O Hf O O Hf Hf O O O O Hf Hf O O Hf O O Hf O O O O O Hf O O Hf O Hf O Hf O O O O Hf O O O Hf O O O O Hf Lu O Sr O O Lu Sr O Lu O O Sr O Lu Sr O O O", "tags": "011101000001011010001111010101010000000011110111101000111001010111011001112211222121221112221211221122122221111211211122121212111222221211221121111111111111111111", "positions_angstrom": [[0.079, 10.281, 7.6], [5.484, 1.978, 13.816], [6.829, 5.747, 10.646], [1.056, 3.47, 9.737], [1.404, 2.57, 7.396], [7.054, 3.352, 9.027], [5.028, 10.358, 6.964], [2.867, 2.865, 5.286], [10.083, 4.404, 7.619], [9.795, 4.608, 6.008], [2.537, 8.238, 8.368], [6.193, 2.192, 9.842], [1.362, 2.436, 5.774], [9.065, 8.111, 11.601], [4.59, 0.405, 10.93], [9.0, 10.304, 5.44], [7.358, 7.081, 9.865], [5.268, 10.115, 8.543], [1.043, 3.939, 8.196], [8.203, 4.44, 5.657], [8.793, 9.149, 9.18], [7.92, 5.225, 11.655], [1.584, 1.599, 11.348], [0.924, 8.426, 10.454], [4.459, 1.349, 6.66], [10.065, 0.324, 12.442], [0.972, 0.906, 5.384], [4.405, 8.321, 10.406], [0.024, 10.211, 5.962], [2.107, 4.202, 11.95], [4.045, 9.175, 6.431], [4.935, 2.016, 10.804], [6.815, 3.069, 7.44], [0.403, 8.743, 5.441], [2.076, 5.134, 7.801], [9.358, 0.05, 8.652], [3.682, 5.298, 8.023], [0.218, 3.483, 5.247], [10.279, 6.094, 5.558], [7.656, 1.917, 5.321], [4.142, 6.763, 10.776], [0.387, 6.243, 12.263], [5.077, 2.595, 12.317], [3.619, 2.789, 10.223], [0.621, 7.326, 6.181], [3.785, 5.723, 9.601], [5.481, 6.18, 11.516], [5.28, 9.665, 10.097], [6.758, 9.439, 10.749], [2.228, 7.192, 5.97], [0.177, 7.889, 11.835], [4.264, 2.882, 6.132], [7.805, 0.562, 6.186], [8.265, 0.832, 7.731], [10.399, 1.391, 11.324], [6.305, 4.751, 9.473], [8.55, 3.474, 9.494], [6.435, 10.212, 6.182], [4.238, 3.925, 7.389], [1.897, 5.691, 12.636], [4.31, 6.599, 7.269], [0.723, 6.054, 9.757], [3.308, 7.849, 6.979], [2.162, 3.036, 10.845], [1.134, 7.47, 9.09], [9.916, 0.963, 9.85], [7.058, 3.302, 5.869], [8.018, 8.454, 10.397], [3.014, 6.692, 11.938], [5.545, 3.432, 5.252], [0.199, 7.421, 7.766], [3.763, 9.912, 16.952], [7.953, 7.322, 19.976], [6.021, 5.701, 15.727], [4.4, 3.919, 22.16], [0.518, 3.922, 23.634], [7.217, 9.251, 19.922], [4.139, 1.138, 16.202], [5.816, 5.674, 21.677], [3.286, 5.669, 21.872], [2.96, 0.418, 23.682], [6.193, 0.799, 16.431], [7.064, 2.168, 23.26], [5.663, 2.06, 19.564], [8.538, 5.669, 21.872], [7.065, 9.168, 23.26], [7.63, 8.187, 16.504], [8.67, 9.343, 18.49], [4.31, 3.787, 20.027], [8.21, 7.418, 23.684], [5.769, 3.922, 23.632], [5.813, 2.172, 21.674], [7.816, 10.312, 16.78], [1.815, 9.167, 23.261], [2.241, 10.142, 19.257], [1.359, 0.326, 14.934], [1.815, 5.668, 23.262], [4.402, 7.419, 22.161], [0.444, 2.297, 18.433], [9.292, 4.039, 20.069], [1.815, 2.168, 23.26], [0.519, 0.422, 23.633], [5.974, 8.855, 18.487], [9.652, 3.919, 22.16], [9.651, 7.421, 22.16], [0.518, 7.424, 23.636], [0.564, 2.173, 21.676], [9.778, 0.481, 20.134], [8.752, 1.574, 17.328], [7.7, 5.31, 19.724], [9.267, 7.44, 17.699], [3.287, 9.168, 21.872], [4.546, 0.674, 14.112], [3.911, 5.747, 19.158], [8.21, 0.418, 23.682], [0.263, 9.941, 17.206], [0.402, 9.592, 19.218], [2.446, 4.776, 18.238], [2.96, 7.416, 23.684], [3.286, 2.171, 21.871], [10.452, 7.181, 16.166], [8.537, 9.17, 21.872], [0.473, 1.416, 16.497], [2.961, 3.918, 23.685], [8.344, 5.681, 17.841], [9.65, 0.42, 22.159], [4.924, 3.006, 14.956], [9.033, 2.153, 19.259], [7.289, 0.791, 19.595], [4.4, 0.42, 22.159], [5.768, 0.423, 23.633], [0.566, 5.674, 21.677], [8.537, 2.17, 21.87], [5.768, 7.422, 23.635], [3.915, 9.181, 18.79], [0.565, 9.172, 21.676], [4.646, 0.318, 19.991], [2.353, 2.173, 16.673], [7.065, 5.668, 23.261], [5.815, 9.172, 21.677], [0.166, 7.652, 19.122], [5.89, 5.653, 18.7], [8.211, 3.918, 23.684], [6.054, 6.973, 17.156], [9.735, 4.647, 10.76], [7.084, 2.013, 13.894], [6.905, 3.434, 16.497], [3.955, 7.509, 20.093], [8.973, 10.442, 15.147], [9.136, 1.697, 13.834], [1.068, 4.933, 16.164], [2.293, 5.534, 14.158], [2.533, 2.75, 18.766], [4.577, 2.251, 17.899], [10.186, 2.827, 15.291], [4.765, 5.17, 13.874], [9.858, 2.808, 11.916], [10.657, 9.086, 15.117], [2.5, 10.356, 12.897], [0.85, 8.546, 13.126], [4.09, 7.154, 17.586], [7.166, 3.312, 19.0]]}, "run_times": ["melt and quench of 2 cells with the learned potential PET-MAD, 64 runs (162 atoms): 1,963 to 6,374 s each on 4 vCPUs (AMD EPYC, Intel Xeon).", "r²SCAN relaxation, 128 runs (162 atoms): 132 to 959 s each on 16 vCPUs (AMD EPYC, Intel Xeon).", "HSE06 single point, 4 runs (162 atoms): 443 to 1,154 s each on 16 vCPUs (AMD EPYC, Intel Xeon)."]}